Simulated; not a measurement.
{"formula": "La4Ir2Cu", "space_group": "C2/m", "property": "Bader charges", "method": {"name": "r²SCAN, with Bader's analysis of the density", "program": "our DFT code", "known_error": "In our tests on over 100 crystals, our DFT code's and VASP's mean charges of an element differed by 0.01 e in the median, and by about 0.3 e at most, in perchlorates, where our DFT code's match a calculation with all the electrons."}, "notes": ["Sites are numbered by element in the order of the structure's list, and are given only where an element's atoms differ by 0.05 e or more.", "A Bader charge is not an oxidation state: in a salt it's usually smaller, and in an alloy it also counts how the atoms share the space.", "Our own script averages the atoms' charges, and gives any maximum of the density on a bond between two like atoms of a non-metal or metalloid to those atoms.", "Electrons between the atoms, as in an electride, count as an atom's unless the density has a maximum there.", "The values leave out spin–orbit coupling."], "structure": {"cell": {"a": 14.047, "b": 4.388, "c": 7.562, "beta": 119.48}, "sites": [["La", "4i", 0.1553, 0, 0.7918], ["La", "4i", 0.3827, 0, 0.6712], ["Ir", "4i", 0.2114, 0, 0.2199], ["Cu", "2a", 0, 0, 0]], "relaxed_in": "r²SCAN", "starting_structure": "a calculated one from the Alexandria database"}, "values": {"mean_charges_e": {"La": 1.12, "Ir": -1.91, "Cu": -0.66}, "charges_of_unlike_sites_e": {"La1": 1.04, "La2": 1.2}, "mean_basin_volumes_Å3": {"La": 28.9, "Ir": 32.1, "Cu": 23.3}}, "ground_state": {"method": "r²SCAN", "program": "our DFT code", "energy_above_hull_meV_per_atom": 25, "magnetic_order": "none"}, "run_times": {"this_property": ["Our DFT code, r²SCAN single point with Bader charges (7 atoms, 480 k-points): 16 s on 16 vCPUs (Intel Xeon)."]}}